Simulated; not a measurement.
{"formula": "Bi5CuS8", "space_group": "C2", "property": "Pockels effect", "method": {"name": "r²SCAN perturbation theory for χ⁽²⁾, the Raman tensors, the Born charges and the vibrations at Γ, in a clamped cell at 0 K and at low optical frequency", "program": "The DFT code, with our own scripts for combining those by Veithen, Gonze and Ghosez's formula", "known_error": "The error of these figures isn't known, since our tests against measurement counted no such run."}, "notes": ["Copper's filled 3d levels lie too high in r²SCAN, which often makes the gap far too narrow, so the electrons' response may be several times too large.", "Where a cation has a lone pair, as Pb, Bi and Sn can, r²SCAN can greatly overstate the polar distortion, as it did in PbTiO₃ and Sn₂P₂S₆.", "The remaining notes are on the crystal's structure and ground state.", "r²SCAN puts Cu's and Ag's filled d levels too high, so such a compound's gap is typically 0.6 to 1.1 eV too narrow, and can close.", "With spin–orbit coupling a gap in r²SCAN is usually too narrow, so it needn't be nearer the real one than the gap without."], "caution": "Some of these results are doubtful; see the notes after them.", "values": {"largest_r_pm_per_V": null, "largest_n3r_pm_per_V": null, "largest_n3r_over_the_permittivity_along_the_field_pm_per_V": null}, "structure": {"cell": {"a": 13.155, "b": 4.054, "c": 14.283, "beta": 114.47}, "sites": [["Bi", "2a", 0, 0, 0], ["Bi", "4c", 0.1561, 0.5033, 0.8447], ["Bi", "4c", 0.2154, 0.5461, 0.3655], ["Cu", "2b", 0, 0.7221, 0.5], ["S", "4c", 0.0061, 0.9959, 0.8052], ["S", "4c", 0.1259, 1.0018, 0.4523], ["S", "4c", 0.1424, 0.5185, 0.6531], ["S", "4c", 0.1631, 0.4933, 0.0681]], "relaxed_in": "r²SCAN", "starting_structure": "a calculated one from the Materials Project"}, "ground_state": {"method": "r²SCAN", "program": "dft", "energy_above_hull_meV_per_atom": 11, "magnetic_order": "none"}, "notes_on_the_results": {"notes": ["This run failed a check, so its figures are only in these notes, as calculated, and aren't given as values. In r²SCAN the gap is only 0.27 eV, under our limit of 0.3 eV, below which a response of third order may be far off. In r²SCAN the least direct gap is only 0.32 eV, under our limit of 0.7 eV, below which a response of third order depends strongly on the gap, and may not be converged.", "The electrons' response keeps r²SCAN's own gap, which is about 0.3 eV on its k-mesh, though a mesh can miss the band edges. The cell is clamped, as above its acoustic resonances, so the part that a piezoelectric strain adds is left out.", "r in pm/V, with its electrons' and its ions' parts in brackets, and x along a, y along b and z normal to both: r₂₂ = +29.3 (+2.74, +26.6), r₁₂ = +12.6 (+1.11, +11.5), r₃₂ = +5.39 (−0.33, +5.72), r₅₂ = −4.33 (−0.82, −3.51), r₆₃ = −3.38 (−0.69, −2.69), r₆₁ = +2.99 (+0.96, +2.03), and the other independent entries are smaller.", "The largest coefficient for any polarisation of the light and direction of the field is 29.3 pm/V, for light polarised along b and a field along b. The clamped permittivity along that field is 197.", "Of that coefficient, taken as positive, the electrons give +2.74 pm/V and the ions +26.6. The ions' largest parts come from the vibrations at 66 cm⁻¹ (+13.8 pm/V, with its kinetic energy 62% on S and 35% on Bi) and 22 cm⁻¹ (+8.44 pm/V, with 82% on Bi and 15% on S). An assumed error of 0.06 eV/Å² in the force constants could change the largest r by about 3.81 pm/V.", "The electrons' refractive index n at low frequency is 3.403 for light polarised at θ = 28° from z and φ = 0° from x; 3.612 at θ = 62° from z and φ = 180° from x; 3.900 along b (x lies along a, and z is normal to a and b). A field E changes the refractive index n by −n³rE/2.", "The product n³r reaches 1738 pm/V, for about the same light and field as r.", "The ratio of n³r to the clamped permittivity along the field reaches 11.8 pm/V, for light polarised at θ = 87° from z and φ = 101° from x, and a field at θ = 29° from z and φ = 63° from x. There n is 3.886, the clamped permittivity is 66.3, and r is 13.4 pm/V, of which the electrons give +1.28 pm/V and the ions +12.1. The ions' largest parts come from the vibrations at 66 cm⁻¹ (+5.86 pm/V, with its kinetic energy 62% on S and 35% on Bi) and 22 cm⁻¹ (+3.61 pm/V, with 82% on Bi and 15% on S). An assumed error of 0.06 eV/Å² in the force constants could change the r in the largest n³r over the permittivity by about 1.67 pm/V.", "Spin–orbit coupling, which this response leaves out, closes the crystal's calculated gap, and if it closes the real one these values don't hold.", "The remaining notes are on the crystal's structure and ground state.", "Spin–orbit coupling takes the ground state's density of states at the Fermi level from 0.00 to 0.02 per eV per atom."]}, "run_times": {"this_property": ["r²SCAN DFPT Raman tensors and χ⁽²⁾ with their ground state (14 atoms, 72 k-points, 363-point k-mesh for the density and further k-points of its own for the field's response): 49 min on 16 vCPUs (Intel Xeon).", "r²SCAN DFPT Γ-point phonons, permittivity and Born charges with their ground state (14 atoms, 135 k-points, 270-point k-mesh for the density and further k-points of its own for the field's response): 5.9 min on 16 vCPUs (Intel Xeon).", "r²SCAN DFPT Γ-point phonons with their ground state (14 atoms, 480 k-points): 13 min on 16 vCPUs (Intel Xeon).", "Together these used 18 vCPU-hours."]}}